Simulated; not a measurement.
{"formula": "Bi2Si3O9", "space_group": "P6_3/m", "property": "point defect", "of": {"defect": "Pb on Bi's site"}, "method": {"name": "r²SCAN supercell at one k-point, searched from several starting structures in PBEsol, relaxed in VASP, given its energies by single points in our DFT code, corrected for its size, and set against HSE06's band edges", "program": "VASP 6.6.1 for the supercells' structures, with our DFT code for their energies, our DFT code for the band edges and the permittivity, and pydefect 0.10.1 for the correction", "known_error": "Twenty-four acceptors' levels were 0.26 eV from measured ones on average, and mostly too deep, and localised holes were up to 0.8 eV too deep; formation energies were 0.5 eV off for Schottky and Frenkel pairs, nearly all in halides, and a like calculation of neutral oxygen vacancies was 0.8 eV off. All those tests but the oxygen vacancies' had VASP's energies for the supercells, and not our DFT code's. The cells weren't relaxed again in our DFT code, which would usually change the energies only slightly."}, "notes": ["Charges from +1 to −1 were calculated, in a supercell of 84 atoms whose images lie 9.5 Å apart. There, at one mean-value k-point, away from Γ, VASP relaxed eight defect structures with PBEsol, and then, with r²SCAN, the best at each charge that the defect held. A relaxation stops, often at its first step in the second functional, once it is predicted to gain under 4 meV more in the first or 8 meV in the second, and that gain is counted. One that runs out of steps may have up to 50 meV left. The size correction (after Kumagai and Oba) uses a static permittivity of 7.3 to 11.1 by axis.", "Spin–orbit coupling is left out, and could move a level in the 6p shell of Pb by half an eV or more, though hardly one in its 6s shell.", "Only the nearest neighbours are listed, so longer bonds may be left out. In such a compound of Bi, HSE06's gap may be too wide as well as too narrow, and the levels' depths err with it. The edges' error also passes into the formation energies of charged states, and of those with a shallow or localised carrier.", "The remaining notes are on the crystal's structure and ground state.", "With spin–orbit coupling a gap in r²SCAN is usually too narrow, so it needn't be nearer the real one than the gap without."], "caution": "Some of these results are doubtful; see the notes after them.", "structure": {"cell": {"a": 6.844, "c": 9.51}, "sites": [["Bi", "4f", "1/3", "2/3", 0.0252], ["Si", "6h", 0.2793, 0.0653, 0.25], ["O", "6h", 0.0565, 0.8102, 0.25], ["O", "12i", 0.0787, 0.6632, 0.6086]], "relaxed_in": "r²SCAN", "starting_structure": "a calculated one from the Materials Project"}, "values": {"host_band_gap_eV": 5.09, "stable_charges": [1, 0, -1], "transition_levels": [{"charges": "+1/0", "above_valence_band_eV": null, "below_conduction_band_eV": null}, {"charges": "0/-1", "above_valence_band_eV": 1.38, "below_conduction_band_eV": 3.71, "kind": "hole localised at the defect"}], "formation_energy_with_fermi_level_at_valence_band_top_eV": {"+1": 0.76, "0": 1.3, "-1": 2.67}, "formation_energy_with_fermi_level_in_mid_gap_eV": 0.13, "growth_for_these_energies": {"favours_the_defect": "most", "chemical_potentials_from_elements_at_0_K_eV": {"Pb": -1.69, "Bi": -1.9}, "in_equilibrium_with": ["O₂ gas at 1000 K and 1 bar", "solid SiO₂ from the Materials Project", "solid Bi₄Si₃O₁₂ from the Materials Project", "solid PbSiO₃ from the Materials Project"]}, "unpaired_electrons": {"+1": 0, "0": 1, "-1": 0}}, "ground_state": {"method": "r²SCAN", "program": "our DFT code", "energy_above_hull_meV_per_atom": 3, "magnetic_order": "none"}, "notes_on_the_results": {"notes": ["Aligned by the mean electrostatic potential, HSE06's valence-band top lies 0.60 eV below r²SCAN's, and its conduction-band bottom 0.23 eV above r²SCAN's, whose gap is 4.26 eV with the supercell's settings. These values leave out spin–orbit coupling, which narrows the ground state's gap by 0.31 eV. Unless it is said below, a deep level stays put while those edges move, so its depth changes by that edge's shift.", "The formation energies and levels are from single points in our DFT code with r²SCAN, at the same k-point, on the structures that VASP relaxed: the perfect cell's and the defect's at charges of +1, 0 and −1, and also as the trapped hole distorts it. The elements' energies are our DFT code's too, as the chemical potentials are. The structures, the spins, the orbitals that decide which states count and the relaxation that follows a capture are VASP's. So are r²SCAN's own gap and band edges above, and the energy by which the perfect crystal traps a carrier, which therefore compares only roughly with the energies here.", "The level (+1/0) isn't settled, since if the localised hole comes out too deep, it comes out too near the valence band. The crossing (+1/−1) doesn't depend on that, and lies 0.96 eV above the valence-band top. At the level (0/−1) the hole is localised on a single Pb (one with 3 O neighbours). Its energy is taken from the orbital that it empties, in the distorted cell with that orbital filled, since r²SCAN would spread it out, and moves with the valence-band top from r²SCAN to HSE06. In our tests holes that spread this far over their neighbours came out 0.2 to 0.3 eV too deep in a cell of the usual size.", "At a charge of −1, it has 6 O at 2.34 to 2.75 Å, where Bi had 6 O at 2.15 to 2.70 Å. At a charge of +1, it has 6 O at 2.13 to 2.47 Å, where Bi had 3 O at 2.15 Å. At a charge of 0 the defect has the localised hole. 41% of its orbital is on one Pb, with 48% in all on six O nearby. The Pb's 3 bonds to O, of 2.34 Å, shorten by 0.14 Å. The Pb moves 0.19 Å relative to those neighbours.", "These energies put the crystal 3 meV per atom above its competing phases of other formulas, which is within the functional's error, so it is taken as level with them, which narrows the chemical potentials' range or fixes them.", "The following capture's numbers are only for information, and aren't settled, since the carrier is loosely trapped, and in GaN such a one's emission came out 0.8 eV too low. At a charge of 0 the defect can capture an electron from the conduction-band bottom, which frees 3.71 eV. The atoms then move, by 3.5 amu^½ Å in mass-weighted distance, and give 1.01 eV to phonons, so the emission peaks at 2.71 eV. Of that relaxation, 0.35 eV is the correction for the cell's size, mostly for the ions' polarisation beyond it. The motion and its forces are only those within the cell. By the forces that set off that motion, the phonons' mean energy is 68 meV, and so the Huang–Rhys factor is 15. That makes the band 0.62 eV wide at half its height in the cold, and 0.66 eV at 300 K. The two states' parabolas cross 1.8 eV up, which is the classical barrier to capture without light. Any error in HSE06's gap passes into these energies.", "By this method a hole also traps itself in the perfect crystal, by 0.31 eV, so no more than the rest of its depth binds it to the defect.", "These numbers aren't settled, and are only for information. Counted from the valence-band top, the runs put the level (+1/0) at 0.54 eV.", "O₂ is taken as no richer than at 1000 K and 1 bar, and all else is at 0 K. With the Fermi level less than 2.41 eV below the conduction-band bottom its energy is below zero, so it would form until it had pushed the Fermi level back.", "The remaining notes are on the crystal's structure and ground state.", "Without spin–orbit coupling, a wide gap in r²SCAN of an oxide of Bi is typically within about 10% of the measured edge of absorption."]}, "run_times": {"this_property": ["Our DFT code, r²SCAN single point, 6 runs: from 11 s (28 atoms, 48 k-points) to 58 s (84 atoms, 1 k-point, spin-polarised) on 4 vCPUs, summing to 3.4 min.", "Our DFT code, r²SCAN single point (28 atoms, 144 k-points): 8 s on 16 vCPUs (AMD EPYC).", "Our DFT code, HSE06 single point (28 atoms, 18 k-points): 41 s on 16 vCPUs (AMD EPYC).", "Our DFT code, r²SCAN single point with band energies, 2 runs (28 atoms, 75 k-points): 16 s (bands at 13 k-points) and 20 s (bands at 4 k-points) on 4 vCPUs.", "Our DFT code, r²SCAN DFPT Γ-point phonons, permittivity and Born charges with their ground state (28 atoms, 48 k-points, further k-points of its own for the field's response): 85 s on 16 vCPUs (Intel Xeon).", "pydefect, finite-size charge corrections, 15 runs: 2 to 4 s each on 4 vCPUs, summing to 37 s.", "Its runs, timed or not, include those on the perfect crystal, and any on an element, but not those behind its hull of competing phases."]}}